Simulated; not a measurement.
{"film": "CoAl", "face": "CoAl(110)", "precursor": "CoCp2", "co_reactants": ["Al(CH3)3", "H2"], "abbreviations": {"CpH": "cyclopentadiene, C5H6", "Cp": "cyclopentadienyl, C5H5"}, "about": "A calculated cycle of thermal atomic layer deposition (ALD), in growth on one face of the film itself, so it says nothing of nucleation on another material. Its values are calculated, and use a measurement only where they say so. The precursor and the process may never have been tried, and volatility wasn't calculated. * marks an adsorbed species, (g) a gas and (s) a solid. Formulas show which atoms are joined, and no multiple bonds.", "caveat": "In rev-vdW-DF2's tests of this slab with Cl, CO and an adatom, a finer k-mesh than the energies' moved an energy of adsorption by up to 0.02 eV (0.8%), a wider cell (where the site was the same) by 0.006 eV (0.3%), and more held layers by 0.04 eV (1.9%), where the percentages are of those energies' mean size. The clean slab has no moment in rev-vdW-DF2, but r²SCAN+rVV10 has a magnetic state that is 41 meV an atom lower, which isn't used.", "series": ["Thermal ALD on CoAl(110) with Al(CH3)3 and then H2, in which the metal's precursor changes", "Thermal ALD on CoAl(110) from CoCp2, in which the co-reactant changes", "Thermal ALD from CoCp2 and Al(CH3)3 and then H2, in which the film or its face changes"], "conditions": "CoCp2 at 10 Pa for 2 s, then Al(CH3)3 at 100 Pa for 10 s, then H2 at 100 Pa for 10 s, each followed by 5 s in vacuum. Single Al(CH3)3 units are in equilibrium with larger molecules, which are taken to land as such units with no barrier.", "method": {"slab": "The slab was cut from the crystal at rev-vdW-DF2's lattice (a = 2.839 Å), and is 6.2 Å thick, with its lowest 50% of atoms held and Al and Co outermost. It's the face that NiAl and RhAl have lowest in rev-vdW-DF2, and its surface energy is 5% above that of CoAl's own lowest, (210), at the middle of the film's range of chemical potentials.", "dft": "Plane-wave PAW DFT in our DFT code. Each adsorbed fragment and each step was calculated alone on a slab about 11 to 14 Å wide. Learned potentials proposed poses and paths, and rev-vdW-DF2 gave the structures and the adsorbates' harmonic vibrations. r²SCAN+rVV10, optB88-vdW and RPBE are single points on those. optB88-vdW is close kin to rev-vdW-DF2, so their agreement shows little. RPBE has no dispersion, and can leave a molecule unbound on those structures, which acts as a false barrier to its landing, so its kinetics means little for bulky precursors. r²SCAN+rVV10 would make this slab a magnet, so for states with a moment it ran without spin, and rev-vdW-DF2's change with spin was added. ", "network": "The steps were listed by rule: the loss of each ligand, the scissions of small fragments, chosen transfers of H and of ligands, and the ways to volatile products. A step outside that list may be faster. A metal complex or silane that any of our cycles doses is taken only in the pose in which it lands, even where a step makes it on the face. Some have a form that is lower by 0.2 to about 2 eV, so such a step can be far too slow. A larger ligand breaks down only by the one or two routes that a rough search with the learned potential PET-MAD found easiest, and takes H in one order. That choice matters: for one Ru precursor, adding other cycles' carbon fragments cut the growth 7 to 600 times, and the precursor's own deposition thousands of times. The co-reactant by itself runs on all this cycle's steps, which depend on the precursor's ligands, so its own deposit, and whether growth counts as self-limited, can differ greatly between cycles on one face.", "rates": "Harmonic transition-state theory, on the adsorbates' own modes less a saddle's lowest, with those under 50 cm⁻¹ raised to that, and ideal gases with their full entropy. There's no tunnelling, and equivalent paths count once. Diffusion and a molecule's landing in its adsorbed state are assumed to have no barrier. An atom joins or leaves a solid, with no barrier, as a bare adatom. On a flat face a lone one usually lies well above the solid, so the last ligand may leave more easily at a real step or island. A metal atom can also do so with one of the face's O, as at a kink, and in a further run with one halogen. Either can give etching, which may or may not be real. Where DFT's layers of a compound film's own elements, or of Al or Zn, gather into islands, atoms also pass straight between those and the solids, which can speed etching as well as growth, though a step's values are a lone adatom's. Other atoms first have to leave theirs.", "simulation": "Our own mean-field rate equations, with 15 sites a nm² and nothing fitted to measurements, ran from the clean face for up to 100 cycles. Residues can go on building up for thousands, so even a growth that isn't marked as still changing may later fall, or stop. By-products never return, one with a metal, Si or B but no C or H leaves no faster than its vapour pressure in that functional allows (where it isn't also a reactant, and the calculated solids and 100 Pa of O2 can make it up; RPBE's is often many powers of ten above the others', and can give false etching), and the face keeps its structure. In a cycle, residues stay on top and block the face, and a solid that their chemical potentials favour is only noted. The precursor was also run by itself, on the steps that all its cycles on this face share, and once more with its metal's carbides, nitrides, oxides and phosphides free to grow and one atomic layer of the film within reach. Any carbon of its own can also become graphite, with no barrier, in a third such run, and in no other. In those three its own O, and its N except on a nitride, are crowded as its other fragments are. No other solid has a surface of its own, so the model can miss the growth of an oxide that ends a real window. The cycles ended sooner only where they repeated exactly, or were very slow to integrate. Any others are marked as still changing if their deposit varied by over 5% plus 0.005 atoms a nm² in the last 30, unless they swing. A swing's mean can depend on the time steps. The metal and each calculated compound of the film's two elements can grow, with no barrier to nucleation or to mixing, though a bare metal atom reaches a compound only through its pure solid, and one atomic layer of the earlier film can react in each cycle, or in the whole of a reactant's run by itself. Many windows rest on that depth. Bare foreign adatoms that are under 1e-20 a site name no solid, unless the face also holds islands of them, or bare carbon chains.", "crowding": "A fragment's binding weakens as in DFT's layers of it, or of one with the same two or more atoms other than H, and steeply beyond the densest, which a small cell can make too sharp for a large ligand. Any other, and NH3, is raised by the layer's spreading pressure times its van der Waals footprint, and if it's volatile by at most its binding. Any attraction in DFT's layers is left out, unless single atoms gather into islands. A gas with a calculated vapour pressure counts as volatile above 1e-4 Pa, a sharp switch that can itself start or stop the growth. Only this cycle's own layers lend their curves, so another cycle on this face may crowd the same fragment differently. A molecule that may lie on top of the layer takes almost no room, so one that evaporates slowly can pile up past a layer. A metal complex's saddle is raised as its reactants are, and any other by the mean of its two sides. There are no hydrogen bonds between unlike species, so NH3 and H2O are hindered too much. In 5678 of our rev-vdW-DF2 calculations of a fragment or a saddle in a layer of another, made after this rule was chosen, the mean rise was 0.52 eV, and 0.80 eV by this rule, whose mean error was 0.50 eV (77% of the rises' mean size). 40% of those layers were of O, CO, Cl or F, and 75% on pure metals. A full layer can jam, since a step's products need their whole size in it, which can give a false lack of growth. Growth can be very sensitive to those sizes: making one residue 7% smaller cut one cycle's a hundredfold, and giving fragments that differ only in H their own sizes, in place of one, moved some onsets by over 200 K, in several functionals alike. The model also assumes that H crowds only H, that bare metal atoms crowd only each other, that a co-reactant's own O, N, halogen, Si, B, Al or Zn species crowd only each other (but for O beside a halide or oxide precursor), and that all the rest crowd each other. In DFT's layers those groups do crowd each other. The assumption stands in for a real layer's defects and for reactions on top of it, so the groups' amounts can add up to more than a real face holds. One further run has a single group. Where a layer was calculated in two cells, and its lone fragment binds more strongly in the wider one than in the narrower, that gain is left out, as is any smaller repulsion."}, "checks_against_measurements": ["This model missed our pass mark against published processes (70% of each outcome right, and temperatures within 50 K, better than guessing their median and 75% in order). So did an earlier version, whose cases guided its changes. It ran at its own doses, on flat faces, and is fitted to no case, but wasn't built blind to any. Growth counted, self-limited or not, at any temperature that the paper tried, unless one foreign solid stayed favoured. The figures are rev-vdW-DF2's. Its new cases are too few for a pass. Of 6 processes that grew the metal, it grew it in 3, but all of those are just old cases with one more dose. In 6 that grew an oxide or a nitride, it grew no metal, but nothing else either. For 7 precursors, its temperatures of decomposition were a mean 219 K from the published ones (42% of the absolute temperature; +162 K with its sign), or 120 K (23%; +40 K) if their carbon can become graphite, against 85 K for guessing their median. Many of the published ones are only upper bounds, and one is disputed. On the old cases, which are no test of the changes, it grew the metal in 19 of the 24 that did (RPBE in 4, and rev-vdW-DF2 in 2 if every adsorbate crowds every other), and wrongly in 3 of the 11 that didn't. It was off by 78 K (16%; +58 K) in 18 lowest reported temperatures of growth, against 47 K for guessing, and by 267 K (50%; +255 K) in 8 of decomposition, or 126 K (24%; +37 K) with graphite, against 86 K. Temperatures outside 50 to 650 °C count as those ends, and without graphite 9 of the 15 precursors didn't decompose below 650 °C. Most of the processes that grew the metal burn the ligands of Ru, Rh or Ir, and none confirms the model's growth from a chloride, or of a silicide or an aluminide.", "Against the tabulated enthalpies of 26 whole reactions of 12 precursors (halides, carbonyls and RuO₄), for each molecule of precursor, the mean absolute error was 1.57 eV (47% of the mean size) in rev-vdW-DF2, 1.59 (47%) in r²SCAN+rVV10, 1.94 (57%) in optB88-vdW and 1.76 (52%) in RPBE. Every one was too far uphill in every method, so the methods' spread doesn't show this error. VASP repeated three of them in all but RPBE, and was a further 0.05 to 0.36 eV uphill (2% to 13% of the error). In rev-vdW-DF2, 93 differences between them of over 0.3 eV (5.1 on average) were 15% off, and 95% had the right sign. So rev-vdW-DF2 missed our pass mark (0.5 eV and 15%). For 3 that burn two precursors' ligands, the mean absolute error was 5.53 eV (8.9% of the mean size) in rev-vdW-DF2, 4.46 (7.1%) in r²SCAN+rVV10, 5.67 (9.1%) in optB88-vdW and 4.88 (7.8%) in RPBE. So rev-vdW-DF2 missed our pass mark (the same).", "Against 15 barriers of small molecules on Ru, Rh, Ir and NiAl, derived from measurements (three are those of functionals that match molecular beams, one of them RPBE), the mean absolute error was 0.41 eV (46% of the mean size) in rev-vdW-DF2, 0.50 (55%) in r²SCAN+rVV10, 0.35 (39%) in optB88-vdW and 0.16 (18%) in RPBE. On average rev-vdW-DF2 put the 7 from the gas 0.56 eV (77%) too low, the 5 splittings on the surface 0.29 eV (31%) too low and the 3 recombinations 0.28 eV (22%) too high. In rev-vdW-DF2, 29 differences between them of over 0.2 eV (0.87 on average) were 58% off, and 86% had the right sign. So rev-vdW-DF2 missed our pass mark (0.2 eV and 25%, with differences under 50% off and 85% right in sign). RPBE met it. Trends between faces are barely tested. No measured case had a halogen, a precursor or a large ligand, or was on Mo or a silicide.", "Against 9 binding energies of H, O and small molecules on Ru, Rh and Ir, derived from measurements, the mean absolute error was 0.33 eV (29% of the mean size) in rev-vdW-DF2, 0.49 (43%) in r²SCAN+rVV10, 0.33 (29%) in optB88-vdW and 0.29 (25%) in RPBE. In rev-vdW-DF2, all of them were too strong. RPBE's error is mostly that of NH₃ and two alkanes, which it binds too weakly or not at all. In rev-vdW-DF2, 7 differences between them of over 0.2 eV (0.61 on average) were 25% off, and 100% had the right sign. So rev-vdW-DF2 missed our pass mark (0.2 eV and 25%, with differences under 50% off and 85% right in sign). Trends between faces are barely tested. No measured case had a halogen, a precursor or a large ligand, or was on Mo or a compound."], "this_network": {"fragments": 60, "steps": {"with a saddle": 75, "with no saddle on their lowest proposed path": 4, "with an estimated top": 2}, "layers": 11}, "how_steps_are_given": "Each functional's list is the reaction energy and the barrier (electronic, in eV), and log10 of the rate constant per second at 200, 300 and 400 °C. All are for the bare face, and count from reactants that lie apart, so crowding changes them. A rate is the constant times each reactant's coverage, and a landing's is for one site at its dose's pressure. The bonds and the prefactor are rev-vdW-DF2's, and the prefactor goes with the electronic barrier at 300 °C. The lists of fastest steps rank only scissions, chosen transfers and desorption, and not additions or most other reverse steps, which may be faster.", "cycle": {"simulation": "rev-vdW-DF2's at 375 °C", "outcome": "self-limited growth, off the film's composition, with solid C favoured", "its mean cycle's balance for each Co atom, to two figures, without traces but with side reactions, which an endless supply of gas can make huge": "CoCp2(g) + 3.1 Al(CH3)3(g) + 6.2 H2(g) → 0.35 Co2Al5(s) + 0.15 Co2Al9(s) + 1.4 CH3CHCH2(g) + 0.067 CH3CCH(g) + 3.2 C2H4(g) + 0.31 C2H2(g) + 3.4 CH3(g) + 4.5 CH4(g)", "route": "One closed route along that cycle's net flows, for one unit of Co2Al5. Others run beside it, so its net reaction needn't be the balance.", "net": {"reaction": "2 CoCp2(g) + 5 Al(CH3)3(g) + 35/2 H2(g) → Co2Al5(s) + 10 C2H4(g) + 15 CH4(g)", "electronic energy, and free energy at 200, 300 and 400 °C with each gas at 1 bar, in eV": {"rev-vdW-DF2": [-14.47, -11.88, -11.9, -11.83], "r²SCAN+rVV10": [-15.2, -12.6, -12.63, -12.56], "optB88-vdW": [-13.97, -11.37, -11.39, -11.32], "RPBE": [-16.41, -13.82, -13.84, -13.77]}, "agreement": "The functionals agree on the sign at 300 °C, where they differ by up to 2.45 eV, or 20% of its mean size.", "by_other_methods": {"about": "Enthalpy at 298 K, partly from measurement. The gases and the solid's free atoms are in each method, in Gaussians, with rev-vdW-DF2's vibrations. The atoms condense by their elements' measured enthalpies of sublimation (CRC Handbook, 2000), and a compound forms from its elements in rev-vdW-DF2. It has no spin–orbit coupling, whose lowering of a heavy atom would put deposition further downhill. No rate or simulation uses it. Against the tabulated enthalpies of 12 reductions of gaseous halides and oxides by H₂, the mean absolute error was 0.46 eV (20% of the mean size) in ωB97M-V, 0.55 (23%) in ωB97M(2) and 0.35 (15%) in CCSD(T). So ωB97M-V missed our pass mark (0.5 eV and 15%). On the 26 reactions by which the slabs' methods were checked, the mean absolute error was 0.72 eV (21% of the mean size) in ωB97M-V, 0.85 (25%) in ωB97M(2) and 0.32 (9.4%) in CCSD(T). On the 3 that burn ligands, the mean absolute error was 1.68 eV (2.7% of the mean size) in ωB97M-V, 1.68 (2.7%) in ωB97M(2) and 0.32 (2.1%) in CCSD(T) (on the 1 that gave a value). No scored case had Rh or Ir. The double hybrid ωB97M(2) can break down on Ni and Co complexes: it gives 4.0 eV for Ni(CO)4 → Ni + 4 CO, over twice CCSD(T)'s 1.9. No scored case had Co.", "enthalpy_at_25_°C_eV": {"ωB97M-V": -13.27, "ωB97M(2)": -10.08}}}, "doses": [{"dose": "CoCp2", "sum": "2 CoCp2(g) + 5 Al* → Co2Al5(s) + 4 CCHCHCC* + 6 H2(g)", "steps": [{"step": "CoCp2(g) → CoCp2*", "times": "2", "rev-vdW-DF2": [-1.34, 0.0, 3.8, 3.7, 3.7], "r²SCAN+rVV10": [-1.46, 0.0, 3.8, 3.7, 3.7], "optB88-vdW": [-1.2, 0.0, 3.8, 3.7, 3.7], "RPBE": [0.12, 0.12, -3.1, -2.8, -2.6]}, {"step": "CoCp2* → Co(cyclo[CCHCHCHCH])(Cp)* + H*", "times": "2", "rev-vdW-DF2": [-1.8, 0.08, 12.8, 13.0, 13.0], "r²SCAN+rVV10": [-1.74, 0.14, 12.2, 12.4, 12.6], "optB88-vdW": [-1.78, 0.09, 12.7, 12.9, 13.0], "RPBE": [-1.45, 0.1, 12.6, 12.8, 12.9], "bonds_at_the_saddle": "C–H 1.48 Å", "log10_prefactor": 13.7}, {"step": "Co(cyclo[CCHCHCHCH])(Cp)* → Co(Cp)* + cyclo[CCHCHCHCH]*", "times": "2", "rev-vdW-DF2": [0.49, 0.9, 4.0, 5.6, 6.8], "r²SCAN+rVV10": [0.59, 0.95, 3.4, 5.2, 6.4], "optB88-vdW": [0.41, 0.83, 4.7, 6.3, 7.3], "RPBE": [0.37, 0.97, 3.2, 5.0, 6.2], "bonds_at_the_saddle": "Co–C 2.82 Å", "log10_prefactor": 13.5}, {"step": "Co(Cp)* → Co(cyclo[CCHCHCHCH])* + H*", "times": "2", "rev-vdW-DF2": [0.32, 1.04, 2.7, 4.3, 5.5], "r²SCAN+rVV10": [0.18, 1.01, 3.0, 4.6, 5.7], "optB88-vdW": [0.46, 1.2, 0.9, 2.9, 4.3], "RPBE": [0.63, 1.37, -0.8, 1.5, 3.0], "bonds_at_the_saddle": "C–H 1.55 Å", "log10_prefactor": 13.5}, {"step": "Co(cyclo[CCHCHCHCH])* → Co* + cyclo[CCHCHCHCH]*", "times": "2", "rev-vdW-DF2": [0.59, 0.78, 5.4, 6.8, 7.7], "r²SCAN+rVV10": [1.8, 3.8, 5.2], "optB88-vdW": [0.52, 0.71, 6.2, 7.4, 8.3], "RPBE": [0.69, 0.83, 4.8, 6.3, 7.4], "bonds_at_the_saddle": "Co–C 2.81 Å", "log10_prefactor": 13.6}, {"step": "cyclo[CCHCHCHCH]* → cyclo[CCCHCHCH]* + H*", "times": "4", "rev-vdW-DF2": [-0.44, 0.43, 9.9, 10.5, 10.9], "r²SCAN+rVV10": [-0.65, 0.28, 11.4, 11.8, 12.0], "optB88-vdW": [-0.42, 0.46, 9.5, 10.2, 10.7], "RPBE": [-0.54, 0.31, 11.1, 11.5, 11.8], "bonds_at_the_saddle": "C–H 1.50 Å", "log10_prefactor": 14.3}, {"step": "cyclo[CCCHCHCH]* → CCHCHCHC*", "times": "4", "rev-vdW-DF2": [-1.17, 0.49, 8.0, 8.8, 9.5], "r²SCAN+rVV10": [-1.2, 0.56, 7.2, 8.2, 8.9], "optB88-vdW": [0.48, 8.1, 8.9, 9.5], "RPBE": [-1.21, 0.55, 7.4, 8.3, 9.0], "bonds_at_the_saddle": "C–C 2.10 Å", "log10_prefactor": 13.2}, {"step": "CCHCHCHC* → CCHCHCC* + H*", "times": "4", "rev-vdW-DF2": [0.36, 1.83, -4.7, -1.6, 0.6], "r²SCAN+rVV10": [0.25, 1.78, -4.2, -1.1, 1.0], "optB88-vdW": [0.44, 1.93, -5.7, -2.4, -0.1], "RPBE": [0.56, 2.08, -7.3, -3.7, -1.2], "bonds_at_the_saddle": "C–H 1.55 Å", "log10_prefactor": 14.5}, {"step": "2 H* → H2*, with no saddle by assumption", "times": "6", "note": "Many starts of H2* fell apart as they relaxed on the learned potential PET-MAD, so the simulation lets it split and rejoin with no saddle, beside any path that has one. DFT didn't test that.", "reaction_energy_eV": {"rev-vdW-DF2": 1.43, "r²SCAN+rVV10": 1.67, "optB88-vdW": 1.3, "RPBE": 1.2}}, {"step": "H2* → H2(g)", "times": "6", "rev-vdW-DF2": [0.04, 0.04, 11.6, 11.5, 11.4], "r²SCAN+rVV10": [0.04, 0.04, 11.7, 11.6, 11.5], "optB88-vdW": [0.05, 0.05, 11.5, 11.4, 11.3], "RPBE": [0.0, 0.0, 12.1, 11.9, 11.8], "log10_prefactor": 11.9}, {"step": "Co* → Co(s)", "times": "2", "note": "r²SCAN+rVV10's energy is left out, since the adatom's borrowed change with spin wouldn't cancel against the solid's own. That functional's simulation still uses it.", "reaction_energy_eV": {"rev-vdW-DF2": -0.96, "optB88-vdW": -0.91, "RPBE": -0.7}}, {"step": "2/5 Co(s) + Al* → 1/5 Co2Al5(s)", "times": "5", "reaction_energy_eV": {"rev-vdW-DF2": -0.08, "r²SCAN+rVV10": -0.03, "optB88-vdW": -0.06, "RPBE": -0.26}}]}, {"dose": "Al(CH3)3", "sum": "5 Al(CH3)3(g) + 10 Al* → 15 Al(CH3)*", "steps": [{"step": "Al(CH3)3(g) → Al(CH3)3*", "times": "5", "rev-vdW-DF2": [-1.33, 0.0, 5.0, 4.9, 4.9], "r²SCAN+rVV10": [-1.7, 0.0, 5.0, 4.9, 4.9], "optB88-vdW": [-1.21, 0.0, 5.0, 4.9, 4.9], "RPBE": [-0.18, 0.0, 0.6, 0.4, 0.4]}, {"step": "Al(CH3)3* → Al(CH3)2* + CH3*, with no saddle by assumption", "times": "5", "note": "Many starts of Al(CH3)3* fell apart as they relaxed on the learned potential PET-MAD, so the simulation lets it split and rejoin with no saddle, beside any path that has one. DFT didn't test that.", "reaction_energy_eV": {"rev-vdW-DF2": -0.59, "r²SCAN+rVV10": -0.49, "optB88-vdW": -0.59, "RPBE": -0.69}}, {"step": "Al(CH3)2* → Al(CH3)* + CH3*", "times": "5", "note": "Its lowest proposed path had no saddle. Any further barrier is the height of a pose on that path over the lowest one.", "rev-vdW-DF2": [-0.71, 0.0, 13.0, 12.8, 12.6], "r²SCAN+rVV10": [-0.95, 0.0, 13.0, 13.1, 13.1], "optB88-vdW": [-0.56, 0.0, 12.2, 12.0, 11.9], "RPBE": [-0.51, 0.0, 11.5, 11.5, 11.5], "log10_prefactor": 12.8}, {"step": "Al* + CH3* → Al(CH3)*", "times": "10", "rev-vdW-DF2": [-0.53, 0.76, 5.1, 6.6, 7.6], "r²SCAN+rVV10": [-0.5, 0.88, 3.8, 5.5, 6.6], "optB88-vdW": [-0.64, 0.72, 5.5, 6.9, 7.8], "RPBE": [-0.96, 0.7, 5.8, 7.1, 8.0], "bonds_at_the_saddle": "Al–C 2.38 Å", "log10_prefactor": 13.2}]}, {"dose": "H2", "sum": "15 Al(CH3)* + 4 CCHCHCC* + 47/2 H2(g) → 15 Al* + 10 C2H4(g) + 15 CH4(g)", "steps": [{"step": "CCHCHCC* → CHCC* + CHC*", "times": "4", "rev-vdW-DF2": [1.02, 1.66, -4.3, -1.4, 0.7], "r²SCAN+rVV10": [0.87, 1.53, -3.0, -0.3, 1.7], "optB88-vdW": [1.03, 1.71, -5.0, -1.9, 0.3], "RPBE": [1.35, 1.89, -6.9, -3.5, -1.1], "bonds_at_the_saddle": "C–C 2.17 Å", "log10_prefactor": 13.2}, {"step": "CHCC* → CCC* + H*", "times": "4", "rev-vdW-DF2": [-0.13, 0.68, 7.2, 8.2, 9.0], "r²SCAN+rVV10": [-0.19, 0.71, 6.8, 7.9, 8.7], "optB88-vdW": [-0.05, 0.75, 6.4, 7.6, 8.5], "RPBE": [-0.15, 0.69, 7.1, 8.1, 8.9], "bonds_at_the_saddle": "C–H 1.68 Å", "log10_prefactor": 14.2}, {"step": "CCC* → C2* + C*", "times": "4", "rev-vdW-DF2": [-0.07, 1.19, 0.1, 2.3, 3.8], "r²SCAN+rVV10": [-0.11, 1.14, 0.7, 2.8, 4.3], "optB88-vdW": [-0.14, 1.2, 0.0, 2.2, 3.8], "RPBE": [0.18, 1.41, -2.2, 0.4, 2.2], "bonds_at_the_saddle": "C–C 1.86 Å", "log10_prefactor": 12.8}, {"step": "H2(g) → H2*", "times": "47/2", "rev-vdW-DF2": [-0.04, 0.0, 5.8, 5.7, 5.7], "r²SCAN+rVV10": [-0.04, 0.0, 5.8, 5.7, 5.7], "optB88-vdW": [-0.05, 0.0, 5.8, 5.7, 5.7], "RPBE": [0.0, 0.0, 5.8, 5.7, 5.7]}, {"step": "Al(CH3)* → Al* + CH3*", "times": "15", "rev-vdW-DF2": [0.53, 1.29, -1.5, 0.8, 2.4], "r²SCAN+rVV10": [0.5, 1.38, -2.5, 0.0, 1.7], "optB88-vdW": [0.64, 1.37, -2.4, 0.1, 1.8], "RPBE": [0.96, 1.66, -5.5, -2.5, -0.4], "bonds_at_the_saddle": "Al–C 2.38 Å", "log10_prefactor": 12.1}, {"step": "H2* → 2 H*, with no saddle by assumption", "times": "47/2", "note": "Many starts of H2* fell apart as they relaxed on the learned potential PET-MAD, so the simulation lets it split and rejoin with no saddle, beside any path that has one. DFT didn't test that.", "reaction_energy_eV": {"rev-vdW-DF2": -1.43, "r²SCAN+rVV10": -1.67, "optB88-vdW": -1.3, "RPBE": -1.2}}, {"step": "CH3* + H* → CH4*", "times": "15", "rev-vdW-DF2": [0.46, 1.06, 2.0, 4.1, 5.6], "r²SCAN+rVV10": [0.7, 1.21, 0.3, 2.7, 4.4], "optB88-vdW": [0.29, 1.0, 2.6, 4.6, 6.0], "RPBE": [-0.03, 0.9, 3.7, 5.5, 6.7], "bonds_at_the_saddle": "C–H 1.51 Å", "log10_prefactor": 13.4}, {"step": "CH4* → CH4(g)", "times": "15", "rev-vdW-DF2": [0.12, 0.12, 11.6, 11.6, 11.6], "r²SCAN+rVV10": [0.13, 0.13, 11.5, 11.5, 11.5], "optB88-vdW": [0.15, 0.15, 11.2, 11.3, 11.3], "RPBE": [-0.05, 0.0, 13.0, 13.1, 12.8], "log10_prefactor": 12.6}, {"step": "2 C* → C2*", "times": "2", "rev-vdW-DF2": [0.5, 1.68, -4.3, -1.2, 1.0], "r²SCAN+rVV10": [0.77, 1.94, -7.0, -3.5, -1.0], "optB88-vdW": [0.38, 1.67, -4.2, -1.1, 1.1], "RPBE": [0.2, 1.73, -4.9, -1.7, 0.6], "bonds_at_the_saddle": "C–C 2.00 Å", "log10_prefactor": 13.6}, {"step": "C2* + H* → CHC*", "times": "6", "rev-vdW-DF2": [-0.28, 1.02, 2.3, 4.2, 5.5], "r²SCAN+rVV10": [-0.32, 1.02, 2.3, 4.2, 5.5], "optB88-vdW": [-0.27, 1.06, 1.8, 3.8, 5.2], "RPBE": [-0.35, 0.99, 2.5, 4.4, 5.7], "bonds_at_the_saddle": "C–H 1.62 Å", "log10_prefactor": 13.1}, {"step": "CHC* + H* → CH2C*", "times": "10", "rev-vdW-DF2": [0.02, 0.92, 3.8, 5.5, 6.7], "r²SCAN+rVV10": [0.06, 0.96, 3.3, 5.1, 6.4], "optB88-vdW": [0.0, 0.95, 3.4, 5.2, 6.5], "RPBE": [-0.16, 0.81, 4.9, 6.4, 7.5], "bonds_at_the_saddle": "C–H 1.48 Å", "log10_prefactor": 13.6}, {"step": "CH2C* + H* → CH2CH*", "times": "10", "rev-vdW-DF2": [0.51, 0.88, 3.4, 5.1, 6.2], "r²SCAN+rVV10": [0.62, 1.01, 2.1, 4.0, 5.3], "optB88-vdW": [0.47, 0.86, 3.6, 5.2, 6.4], "RPBE": [0.46, 0.91, 3.1, 4.8, 6.0], "bonds_at_the_saddle": "C–H 1.58 Å", "log10_prefactor": 12.8}, {"step": "CH2CH* + H* → C2H4*", "times": "10", "rev-vdW-DF2": [0.2, 0.5, 7.4, 8.4, 9.1], "r²SCAN+rVV10": [0.22, 0.52, 7.3, 8.3, 9.0], "optB88-vdW": [0.18, 0.52, 7.3, 8.3, 9.0], "RPBE": [0.16, 0.51, 7.4, 8.3, 9.0], "bonds_at_the_saddle": "C–H 1.70 Å", "log10_prefactor": 12.8}, {"step": "C2H4* → C2H4(g)", "times": "10", "rev-vdW-DF2": [1.4, 1.4, 2.4, 5.0, 6.7], "r²SCAN+rVV10": [1.69, 1.69, -0.7, 2.4, 4.5], "optB88-vdW": [1.25, 1.25, 4.0, 6.3, 7.8], "RPBE": [0.61, 0.61, 10.8, 11.9, 12.6], "log10_prefactor": 17.2}]}]}, "competing_reactions": {"fastest_steps_of_each_reactant_and_ligand": {"CoCp2*": [{"step": "CoCp2* → Co(cyclo[CCHCHCHCH])(Cp)* + H*", "values": "as above"}, {"step": "CoCp2* → CoCp2(g)", "rev-vdW-DF2": [1.34, 1.34, 4.3, 6.8, 8.5], "r²SCAN+rVV10": [1.46, 1.46, 3.1, 5.8, 7.6], "optB88-vdW": [1.2, 1.2, 5.8, 8.0, 9.6], "RPBE": [-0.12, 0.0, 13.0, 13.1, 13.1], "log10_prefactor": 18.6}, {"step": "CoCp2* → Co(Cp)* + (Cp)*", "note": "Its top is the highest of several saddles.", "rev-vdW-DF2": [-1.5, 0.89, 2.9, 4.6, 5.7], "r²SCAN+rVV10": [-1.45, 0.97, 2.1, 3.9, 5.2], "optB88-vdW": [-1.52, 0.9, 2.9, 4.5, 5.7], "RPBE": [-1.29, 0.89, 3.0, 4.6, 5.8], "bonds_at_the_saddle": "Co–C 2.02 Å", "log10_prefactor": 12.4}], "Al(CH3)3*": [{"step": "Al(CH3)3* → Al(CH3)2* + CH3*", "note": "Its top is the highest of several saddles.", "rev-vdW-DF2": [-0.59, 0.06, 11.9, 12.0, 12.0], "r²SCAN+rVV10": [-0.49, 0.08, 11.6, 11.8, 11.8], "optB88-vdW": [-0.59, 0.08, 11.6, 11.7, 11.8], "RPBE": [-0.69, 0.09, 11.5, 11.7, 11.8], "bonds_at_the_saddle": "Al–C 2.30 Å", "log10_prefactor": 12.5}, {"step": "Al(CH3)3* → Al(CH3)3(g)", "rev-vdW-DF2": [1.33, 1.33, 5.2, 7.5, 9.0], "r²SCAN+rVV10": [1.7, 1.7, 1.2, 4.2, 6.3], "optB88-vdW": [1.21, 1.21, 6.4, 8.5, 9.9], "RPBE": [0.18, 0.18, 13.0, 13.1, 13.1], "log10_prefactor": 19.1}], "H2*": [{"step": "H2* → H2(g)", "values": "as above"}, {"step": "H2* → 2 H*", "rev-vdW-DF2": [-1.43, 0.07, 10.5, 10.5, 10.6], "r²SCAN+rVV10": [-1.67, 0.01, 11.1, 11.1, 11.1], "optB88-vdW": [-1.3, 0.08, 10.3, 10.4, 10.5], "RPBE": [-1.2, 0.15, 9.6, 9.8, 10.0], "bonds_at_the_saddle": "H–H 0.76 Å", "log10_prefactor": 11.1}], "(Cp)*": [{"step": "(Cp)* → cyclo[CCHCHCHCH]* + H*", "rev-vdW-DF2": [0.2, 0.78, 6.6, 7.9, 8.8], "r²SCAN+rVV10": [0.3, 0.87, 5.7, 7.1, 8.1], "optB88-vdW": [0.15, 0.74, 7.0, 8.2, 9.1], "RPBE": [0.2, 0.66, 7.9, 8.9, 9.7], "bonds_at_the_saddle": "C–H 1.69 Å", "log10_prefactor": 14.7}], "CH3*": [{"step": "CH3* → CH2* + H*", "rev-vdW-DF2": [-0.11, 0.39, 9.9, 10.5, 10.9], "r²SCAN+rVV10": [-0.19, 0.43, 9.5, 10.2, 10.6], "optB88-vdW": [-0.01, 0.43, 9.4, 10.1, 10.6], "RPBE": [-0.02, 0.44, 9.4, 10.1, 10.5], "bonds_at_the_saddle": "C–H 1.72 Å", "log10_prefactor": 13.9}, {"step": "CH3* → CH3(g)", "rev-vdW-DF2": [2.3, 2.3, -7.2, -3.0, -0.2], "r²SCAN+rVV10": [2.32, 2.32, -7.3, -3.2, -0.3], "optB88-vdW": [2.18, 2.18, -5.8, -1.9, 0.8], "RPBE": [1.69, 1.69, -0.7, 2.3, 4.4], "log10_prefactor": 17.2}]}, "the_precursor_alone": {"about": "One dose and purge of the precursor on the clean face at 400 °C, in rev-vdW-DF2's simulation.", "gases_given_off_less_taken_up_per_nm2": {"H2(g)": 6.6, "CoCp2(g)": -2.2}, "left_on_each_nm2": {"CCHCHCC*": 4.3, "Co*": 0.29, "CCC*": 0.073}, "one_of_its_routes": "CoCp2(g) → Co(s) + 2 CCHCHCC* + 3 H2(g)", "steps": [{"step": "CoCp2(g) → CoCp2*", "values": "as above"}, {"step": "CoCp2* → Co(cyclo[CCHCHCHCH])(Cp)* + H*", "values": "as above"}, {"step": "Co(cyclo[CCHCHCHCH])(Cp)* → Co(Cp)* + cyclo[CCHCHCHCH]*", "values": "as above"}, {"step": "Co(Cp)* → Co(cyclo[CCHCHCHCH])* + H*", "values": "as above"}, {"step": "Co(cyclo[CCHCHCHCH])* → Co* + cyclo[CCHCHCHCH]*", "values": "as above"}, {"step": "cyclo[CCHCHCHCH]* → cyclo[CCCHCHCH]* + H*", "times": "2", "values": "as above"}, {"step": "cyclo[CCCHCHCH]* → CCHCHCHC*", "times": "2", "values": "as above"}, {"step": "CCHCHCHC* → CCHCHCC* + H*", "times": "2", "values": "as above"}, {"step": "2 H* → H2*, with no saddle by assumption", "times": "3", "values": "as above"}, {"step": "H2* → H2(g)", "times": "3", "values": "as above"}, {"step": "Co* → Co(s)", "values": "as above"}]}, "by_thermodynamics": {"about": "Each reactant's most favourable overall reaction by itself or with the film, whatever its rate, among the calculated solids and this network's gases, by rev-vdW-DF2's free energy at 300 °C.", "CoCp2": {"reaction": "CoCp2(g) → Co(s) + 15/2 C(s) + 5/2 CH4(g)", "electronic energy, and free energy at 200, 300 and 400 °C with each gas at 1 bar, in eV": {"rev-vdW-DF2": [-4.98, -5.65, -5.78, -5.89], "r²SCAN+rVV10": [-5.1, -5.76, -5.89, -6.0], "optB88-vdW": [-5.12, -5.78, -5.91, -6.03], "RPBE": [-3.95, -4.61, -4.74, -4.86]}, "agreement": "The functionals agree on the sign at 300 °C, where they differ by up to 1.17 eV, or 21% of its mean size."}, "Al(CH3)3": {"reaction": "Al(CH3)3(g) → 1/4 Al4C3(s) + 9/4 CH4(g)", "electronic energy, and free energy at 200, 300 and 400 °C with each gas at 1 bar, in eV": {"rev-vdW-DF2": [-1.58, -1.92, -1.98, -2.05], "r²SCAN+rVV10": [-1.71, -2.04, -2.11, -2.17], "optB88-vdW": [-1.54, -1.87, -1.94, -2.01], "RPBE": [-1.28, -1.62, -1.69, -1.75]}, "agreement": "The functionals agree on the sign at 300 °C, where they differ by up to 0.42 eV, or 22% of its mean size."}, "H2": "none"}, "decomposition_in_the_gas": {"method": "Single points in Gaussian bases in our DFT code, on PBE0-D3(BJ) structures, for the single steps that a search with the learned potential OrbMol-v2 found likeliest. Saddles have transition-state theory's rates, and bonds that break without one a ceiling, from rejoining at every collision. The rates are for 10 Pa of the vapour in 100 Pa of N2, and are forward ones alone, so less is lost where the products rejoin. Surfaces, chains and routes of several steps aren't counted, and can be far faster. Against 5 measured rates of silanes' and aluminium alkyls' eliminations at high pressure, the rates were off by a mean factor of 18.1 in ωB97M-V, 19.8 in PBE0-D3(BJ) and 86.0 in r²SCAN-D4. As free-energy barriers, in ωB97M-V, 8 differences between them of over 0.2 eV (0.68 on average) were 29% off, and 100% had the right sign. So ωB97M-V missed our pass mark (tenfold, with differences under 50% off and 85% right in sign). No transition metal's rate was checked, nor the slowing at low pressure. These rates aren't in the simulation.", "CoCp2": {"fastest_at_400_°C": "CoCp2 → CoCp + Cp", "doubts": ["Some of these results are doubtful; see the notes after them."], "log10 of a ceiling on the calculated channels' forward rate per second at 200, 300 and 400 °C": {"ωB97M-V": [-18.3, -11.6, -6.9], "PBE0-D3(BJ)": [-18.1, -11.4, -6.7], "r²SCAN-D4": [-22.8, -15.3, -10.0], "ωB97M(2)": [-30.3, -21.5, -15.3], "CCSD(T)": [-26.1, -18.1, -12.4]}, "notes_on_the_results": {"doubts": ["ωB97M-V's energy of CoCp2 → CoCp + Cp is 71 kJ/mol below CCSD(T)'s 435 (both electronic), so the main value is unsure.", "The energy of CoCp2 → CoCp + Cp by ωB97M(2) lies 68 kJ/mol outside the other functionals' 361 to 404 (all electronic). Either side may be wrong."]}}, "Al(CH3)3": {"fastest_at_400_°C": "Al(CH3)3 → Al(CH3)2 + CH3", "log10 of a ceiling on the calculated channels' forward rate per second at 200, 300 and 400 °C": {"ωB97M-V": [-21.6, -14.8, -9.9], "PBE0-D3(BJ)": [-18.9, -12.6, -8.1], "r²SCAN-D4": [-17.6, -11.4, -7.1], "ωB97M(2)": [-21.1, -14.3, -9.6], "CCSD(T)": [-20.3, -13.7, -9.0]}}, "H2": {"fastest_at_400_°C": "H2 → 2 H", "log10 of a ceiling on the calculated channels' forward rate per second at 200, 300 and 400 °C": {"ωB97M-V": [-39.8, -31.6, -25.8], "PBE0-D3(BJ)": [-38.0, -30.1, -24.5], "r²SCAN-D4": [-39.4, -31.3, -25.6], "ωB97M(2)": [-39.8, -31.6, -25.8], "CCSD(T)": [-40.2, -31.9, -26.1]}}}}, "simulated_growth": {"about": "Simulated every 25 °C. Growth is the metal's atoms a nm² in the last cycle, and counts from 0.15. It's unlimited, as in chemical vapour deposition, if it's over 30 or if a dose of the precursor by itself still deposits over a quarter as much after 200 to 1,900 s of it, on the shared steps, which lack any traps or routes that this cycle's add. That deposit may then still be changing, by tenfold or more. What one reactant deposits otherwise is named at about that share, and etching is a net loss of the metal. Such rates assume an endless supply of gas. Self-limited growth needn't be saturated, since the cycle may clear the residues that stop a reactant by itself. A window is where growth is self-limited, the metal's share of the deposit is within 9 at.% of the film's, the precursor doesn't go on depositing with its residues, and no foreign solid is named. One is named only if it's favoured at the end of every dose (in unlimited growth, of the precursor's), among the elements and the incomplete set of compounds, nearly all binary, that were calculated. The face also has to hold over one atom a nm² of each of its foreign elements, even if only in whole ligands, so a solid may be favoured within a window too. Of several, the one that gains most for each of its atoms is named, though another may be more stable. Where the cycles swing, and no solid passes that test in all of them, one that passes it in over half of them is named. All four functionals put every checked deposition from a halide, a carbonyl or RuO4 too far uphill, by about half of its enthalpy's mean size, so a lack of growth, or etching, may be false even where they agree.", "doubt": "The precursor's carbon has no sink in the model's main runs, so any that stays shuts the face, and limits the growth by assumption. A lack of deposition by the precursor alone, or a window's upper end, is therefore no sign that it's stable. In the other limit, if its carbon can also become graphite with no barrier, which may be too easy, the precursor alone first goes on depositing at 325 °C in rev-vdW-DF2. Only bare C atoms and chains become graphite, so any other fragments can jam the face, and delay that by over 100 K. At 325 °C in r²SCAN+rVV10, where no growth is given, Co starts to deposit within 200 more cycles, though perhaps not as the pure film. A functional was run so long at one temperature at most, so growth may start late at others too. At 375 °C in rev-vdW-DF2; 400 °C in optB88-vdW the cycles don't settle, but swing, and their mean is given. Such swings need the model's uniform layer, and may not be real.", "rev-vdW-DF2": {"outcomes": {"50 °C": "no growth of CoAl", "75 to 325 °C": "no growth of CoAl, with solid C favoured", "350 to 400 °C": "self-limited growth, off the film's composition, with solid C favoured", "425 to 450 °C": "self-limited growth, with solid C favoured", "475 to 650 °C": "self-limited growth, off the film's composition"}, "°C": [100, 150, 200, 250, 300, 350, 400], "Co in a cycle": [0.012, 0, 0, 0, 0, 0.49, 0.82], "Al in a cycle": [0, 0, 0, 0, 0, 1.4, 1.9], "Co from the precursor alone, with no sink for its carbon": [0.016, 0, 0, 0, 0, 0, 0], "Co from the precursor alone, if its residues can form solids, and its carbon graphite, with no barrier": [0.016, 0, 0, 0, 0.027, 1.4, 2.4], "where_the_layer_swings_from_cycle_to_cycle_so_that_the_last_ones'_mean_is_given": "375 °C", "C left in broken ligands by its first dose": [10, 20, 22, 22, 22, 22, 22], "at_325_°C_where_the_cycles_give_no_growth": {"left_on_each_nm2": {"Al*": 14, "Al(CH3)*": 5.8, "CCHCHCHC*": 2.2, "CCHCHCC*": 1.4}, "most_limiting_step": "CCHCHCC* → CHCC* + CHC*, in the dose and purge of H2. Its barrier on the bare face is 1.66 eV. Made ten times faster both ways, it raises the growth a few cycles later from 0.12 to 0.41, the most of 33 tried that pile up no residue. Over the last 20 of 200 more cycles the mean growth is 0.39 with that haste, and 0.12 without."}}, "r²SCAN+rVV10": {"outcomes": {"50 to 300 °C": "no growth of CoAl", "325 °C": "no growth of CoAl, with solid C favoured", "350 to 400 °C": "self-limited growth, off the film's composition, with solid Al4C3 favoured", "425 °C": "self-limited growth, off the film's composition; a dose converts or removes nearly all of the main solid within reach, so the amounts may depend on that assumed depth", "450 to 575 °C": "self-limited growth", "600 to 650 °C": "self-limited growth, off the film's composition"}, "°C": [100, 150, 200, 250, 300, 350, 400], "Co in a cycle": [0, 0, 0, 0, 0, 0.46, 1.6], "Al in a cycle": [0, 0, 0, 0, 0, 2.9, 4.8], "Co from the precursor alone, with no sink for its carbon": [0, 0, 0, 0, 0, 0], "Co from the precursor alone, if its residues can form solids, and its carbon graphite, with no barrier": [0, 0, 0.61, 2.8, 26], "still_changing_in_the_last_cycle": "150 °C", "C left in broken ligands by its first dose": [9.6, 20, 22, 22, 22, 22], "at_325_°C_where_the_cycles_give_no_growth": {"left_on_each_nm2": {"Al*": 8.5, "Al(CH3)*": 7.0, "CCHCHCC*": 3.0, "CCHCHCHC*": 1.4}, "Co in a cycle, as the mean of the last 20 of 200 more": 0.48}}, "optB88-vdW": {"outcomes": {"50 to 75 °C": "no growth of CoAl, with solid C favoured", "100 to 125 °C": "no growth of CoAl", "150 to 350 °C": "no growth of CoAl, with solid C favoured", "375 °C": "self-limited growth, off the film's composition, with solid C favoured", "400 °C": "self-limited growth, off the film's composition, with solid C favoured; a dose converts or removes nearly all of the main solid within reach, so the amounts may depend on that assumed depth", "425 to 475 °C": "self-limited growth, off the film's composition, with solid C favoured", "500 °C": "self-limited growth, off the film's composition", "525 to 650 °C": "self-limited growth"}, "°C": [100, 150, 200, 250, 300, 350, 400], "Co in a cycle": [0, 0, 0, 0, 0, 0.089, 0.56], "Al in a cycle": [0, 0.018, 0, 0, 0, 0.24, 2.1], "Co from the precursor alone, with no sink for its carbon": [0.011, 0, 0, 0, 0, 0, 0], "Co from the precursor alone, if its residues can form solids, and its carbon graphite, with no barrier": [0.011, 0, 0, 0, 0, 0.26, 2.2], "still_changing_in_the_last_cycle": "325 °C", "where_the_layer_swings_from_cycle_to_cycle_so_that_the_last_ones'_mean_is_given": "400 to 425 °C", "C left in broken ligands by its first dose": [9.6, 19, 22, 22, 22, 22, 22], "at_350_°C_where_the_cycles_give_no_growth": {"left_on_each_nm2": {"Al*": 14, "Al(CH3)*": 6.0, "CCHCHCHC*": 2.9, "CCHCHCC*": 1.0}, "most_limiting_step": "CCHCHCC* → CHCC* + CHC*, in the dose and purge of H2. Its barrier on the bare face is 1.71 eV. Made ten times faster both ways, it raises the growth a few cycles later from 0.089 to 0.32, the most of 30 tried that pile up no residue. Over the last 20 of 200 more cycles the mean growth is 0.31 with that haste, and 0.089 without."}}, "RPBE": {"outcomes": {"50 °C": "no growth of CoAl, with solid C favoured", "75 to 125 °C": "no growth of CoAl", "150 to 350 °C": "no growth of CoAl, with solid C favoured", "375 to 500 °C": "the cycles deposit an excess of the co-reactant's metal, with solid C favoured", "525 to 650 °C": "the cycles deposit an excess of the co-reactant's metal"}, "°C": [100, 150, 200, 250, 300, 350, 400], "Co in a cycle": [0, 0, 0, 0, 0.0056, 0.0081, 0.012], "Al in a cycle": [0, 0, 0, 0.12, 0.73, 0.92, 4.0], "Co from the precursor alone, with no sink for its carbon": [0, 0, 0, 0, 0, 0, 0], "Co from the precursor alone, if its residues can form solids, and its carbon graphite, with no barrier": [0, 0, 0, 0, 0, 0, 0.017], "still_changing_in_the_last_cycle": "250 to 275 and 325 to 350 °C", "C left in broken ligands by its first dose": [0.013, 0.024, 0.058, 0.11, 0.15, 0.2, 0.27], "at_350_°C_where_the_cycles_give_no_growth": {"left_on_each_nm2": {"Al(CH3)*": 4.7, "CCHCHCHC*": 2.2, "CCC*": 0.25}}}, "rev-vdW-DF2, if every adsorbate crowds every other": {"50 to 150 °C": "no growth of CoAl", "175 to 350 °C": "no growth of CoAl, with solid C favoured", "375 to 450 °C": "self-limited growth, off the film's composition, with solid C favoured", "475 to 650 °C": "self-limited growth, off the film's composition"}}, "one_simulated_cycle": {"about": "The mean of the last 42 of the 100 cycles, which swing, of rev-vdW-DF2's simulation at 375 °C, on each nm². Only the largest amounts are given.", "doses": [{"dose": "CoCp2", "gases_given_off_less_taken_up": {"H2(g)": 2.7, "CoCp2(g)": -0.78}, "left_after_its_purge": {"Al*": 14, "CCHCHCC*": 1.9, "CCHCC*": 1.7, "CCC*": 1.1, "Al(CH3)*": 0.25, "AlH*": 0.15}, "change_in_solids": {"Co2Al5(s)": 0.65, "Co2Al9(s)": -0.26}}, {"dose": "Al(CH3)3", "gases_given_off_less_taken_up": {"CH3(g)": 2.7, "Al(CH3)3(g)": -2.4, "H2(g)": 0.9, "C2H2(g)": 0.24, "CH4(g)": 0.0056}, "left_after_its_purge": {"Al*": 13, "Al(CH3)*": 4.1, "CCHCHCC*": 2.0, "CCHCC*": 1.6, "CCC*": 1.2}, "change_in_solids": {"Co2Al9(s)": -0.17, "Co2Al5(s)": 0.13, "CoAl(s)": 0.071}}, {"dose": "H2", "gases_given_off_less_taken_up": {"H2(g)": -8.4, "CH4(g)": 3.5, "C2H4(g)": 2.5, "CH3CHCH2(g)": 1.1, "CH3CCH(g)": 0.051}, "left_after_its_purge": {"Al*": 14, "CCHCC*": 1.6, "C*": 1.1, "AlH*": 0.82, "CCC*": 0.79, "CCHCHCC*": 0.37}, "change_in_solids": {"Co2Al9(s)": 0.55, "Co2Al5(s)": -0.51, "CoAl(s)": -0.077}}]}, "simulated_window_up_to_400_°C": {"rev-vdW-DF2": "none", "r²SCAN+rVV10": "none", "optB88-vdW": "none", "RPBE": "none", "agreement": "No functional has one.", "rev-vdW-DF2, if every adsorbate crowds every other": "none", "self-limited growth, without the window's other conditions": {"rev-vdW-DF2": "350 to 400 °C", "r²SCAN+rVV10": "350 to 400 °C", "optB88-vdW": "375 to 400 °C", "RPBE": "none"}}}